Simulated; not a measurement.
{"formula": "RbTl(HF2)2", "space_group": "I422", "property": "band gap", "method": {"name": "HSE06, without phonons or spin–orbit coupling, but for the values that name the coupling", "program": "dft", "known_error": "In our tests on ten halides of Tl or Pb, HSE06 without spin–orbit coupling missed the measured gap by 0.3 eV on average, either way."}, "notes": ["The change that spin–orbit coupling makes to the gap is from HSE06 made self-consistent with it.", "In our tests on five halides of Tl or Pb, HSE06's gap with the coupling was 0.4 to 1.0 eV narrower than the measured one.", "Coordinates of k are in the reciprocal axes of the conventional cell."], "values": {"band_gap_eV": 6.09, "gap_type": "indirect", "valence_top_at": "zone-boundary point k = (0, 0, 1)", "conduction_bottom_at": "zone-boundary point k = (0.5, 0.5, 0)", "least_direct_gap_eV": 6.74, "least_direct_gap_at": "zone-boundary point k = (0.5, 0.5, 0)", "band_gap_with_spin_orbit_eV": 5.77, "least_direct_gap_with_spin_orbit_eV": 6.06}, "structure": {"cell": {"a": 5.808, "c": 7.261}, "sites": [["Rb", "2a", 0, 0, 0], ["Tl", "2b", 0, 0, 0.5], ["H", "4d", 0, 0.5, 0.25], ["F", "8j", 0.1387, 0.6387, 0.25]], "relaxed_in": "r²SCAN", "starting_structure": "a calculated one from the Open Quantum Materials Database"}, "ground_state": {"method": "r²SCAN", "program": "dft", "energy_above_hull_meV_per_atom": 1, "band_gap_eV": 5.3, "band_gap_with_spin_orbit_eV": 4.95, "magnetic_order": "none"}, "run_times": {"this_property": ["HSE06 single point with band energies, 2 runs (8 atoms): 8 s (3×3×3 k-mesh, bands at 3 k-points) and 16 s (75 k-points, bands at 5 k-points) on 16 vCPUs (Intel Xeon).", "HSE06+SOC single point with band energies (8 atoms, 3×3×3 k-mesh, bands at 3 k-points): 62 s on 16 vCPUs (Intel Xeon).", "Together these used 23 vCPU-minutes."]}}